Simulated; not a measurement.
{"formula": "Bi3SbSe3", "space_group": "P2_1/m", "property": "electric field gradients and quadrupole couplings", "method": {"name": "r²SCAN+rVV10", "program": "dft", "known_error": "In our tests on 74 crystals, 83 quadrupole couplings of various elements lay typically 10% from the measured ones, and within 25% four times in five, though small ones can be far off."}, "notes": ["The gradients are for atoms at rest. Vzz is the tensor's principal value of largest size. A coupling is the size of eQVzz/h, for the isotope's tabulated quadrupole moment Q (Stone, IAEA, INDC(NDS)-0833, 2021, and for Bi arXiv:2503.19488). A site's number counts its element's sites in the structure's order. The gradients are calculated with harder PAW data than usual, which can change the gradients at elements other than Bi by about a tenth.", "Spin–orbit coupling is left out, which can move the gradients at and beside Bi and Sb. In our tests it moved some heavy elements' by next to nothing, and Bi's in Bi₂Se₃ by over half.", "The remaining notes are on the crystal's structure and ground state.", "Without spin–orbit coupling, the gap in r²SCAN+rVV10 of a compound of Pb, Bi or Po can be far wider than the real one, as it is in PbTe and Bi₂Te₃.", "With spin–orbit coupling a gap in r²SCAN+rVV10 is usually too narrow, so it needn't be nearer the real one than the gap without."], "values": {"sites": {"Bi1": {"Vzz_1e21_V_per_m2": -6.79, "asymmetry": 0.69, "Vzz_axis": "at 24° to its shortest bond (to Se)", "isotope": "209Bi", "quadrupole_coupling_size_MHz": 69.3, "highest_NQR_line_MHz": 11.1}, "Bi2": {"Vzz_1e21_V_per_m2": 17.2, "asymmetry": 0.21, "Vzz_axis": "along c (towards a neighbouring Se)", "isotope": "209Bi", "quadrupole_coupling_size_MHz": 175, "highest_NQR_line_MHz": 29.1}, "Bi3": {"Vzz_1e21_V_per_m2": -16.9, "asymmetry": 0.08, "Vzz_axis": "along c (along its bonds to Sb and Se)", "isotope": "209Bi", "quadrupole_coupling_size_MHz": 172, "highest_NQR_line_MHz": 28.7}, "Sb": {"Vzz_1e21_V_per_m2": -3.03, "asymmetry": 0.45, "isotope": "121Sb", "quadrupole_coupling_size_MHz": 39.8, "highest_NQR_line_MHz": 11.5}, "Se1": {"Vzz_1e21_V_per_m2": -24.0, "asymmetry": 0.21}, "Se2": {"Vzz_1e21_V_per_m2": 9.86, "asymmetry": 0.54}, "Se3": {"Vzz_1e21_V_per_m2": 20.1, "asymmetry": 0.02}}}, "structure": {"cell": {"a": 8.706, "b": 4.248, "c": 12.115, "beta": 91.63}, "sites": [["Bi", "2e", 0.0985, 0.25, 0.1468], ["Bi", "2e", 0.617, 0.25, 0.1476], ["Bi", "2e", 0.641, 0.25, 0.6222], ["Sb", "2e", 0.6247, 0.25, 0.881], ["Se", "2e", 0.1191, 0.25, 0.876], ["Se", "2e", 0.1266, 0.25, 0.3716], ["Se", "2e", 0.6016, 0.25, 0.3794]], "relaxed_in": "r²SCAN+rVV10", "starting_structure": "a calculated one from the Alexandria database"}, "ground_state": {"method": "r²SCAN+rVV10", "program": "dft", "energy_above_hull_meV_per_atom": 80, "magnetic_order": "none"}, "notes_on_the_results": {"notes": ["By Löwdin's projections, Bi1's p orbital along the axis of Vzz holds 0.82 electrons, and the two across it 0.82 each on average; Bi2's p orbital along the axis of Vzz holds 0.83 electrons, and the two across it 0.90 each on average; Bi3's p orbital along the axis of Vzz holds 0.84 electrons, and the two across it 0.77 each on average. These counts move charge from anions to cations, so they compare only between sites with like neighbours, and to about 0.03 electron. In our tests an imbalance of under 0.2 electron followed the gradient poorly."]}, "run_times": {"this_property": ["r²SCAN+rVV10 single point with electric field gradients (14 atoms, 84 k-points, 800 eV cutoff): 38 s on 16 vCPUs (AMD EPYC).", "r²SCAN+rVV10 single point (14 atoms, 84 k-points): 10 s on 16 vCPUs (AMD EPYC).", "Together these used 13 vCPU-minutes."]}}